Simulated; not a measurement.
{"formula": "ZnIn2O4", "space_group": "Fd-3m", "property": "spin–orbit splittings at the band edges", "method": {"name": "r²SCAN with spin–orbit coupling", "program": "dft", "known_error": "In our tests on 11 semiconductors with no atom heavier than tellurium, r²SCAN's split-off energies were typically 5% under the measured ones (in Carrier and Wei, arXiv:cond-mat/0403409), while its gaps are usually too narrow, and its spin splittings have had only one test against measurement (Sakano et al., arXiv:1205.3005)."}, "notes": ["The bands, and so the gap, were made self-consistent with spin–orbit coupling, with no atom moved.", "The crystal has an inversion, which with time reversal keeps every level twofold, so no band's spins are split.", "The remaining notes are on the crystal's structure and ground state.", "The gap of an oxide of Zn, Cd, In or tetravalent Sn in r²SCAN is often half the real one."], "caution": "The crystal's structure or ground state is in some doubt; see the notes after the results.", "values": {"r²SCAN_gap_without_the_coupling_eV": 1.92, "r²SCAN_gap_with_the_coupling_eV": 1.92, "valence_top_at": "L", "conduction_bottom_at": "Γ", "valence_spin_splitting_meV": 0, "valence_spin_splitting_coefficient_α_eV_Å": 0, "conduction_spin_splitting_meV": 0, "conduction_spin_splitting_coefficient_α_eV_Å": 0}, "structure": {"origin_choice": 2, "cell": {"a": 8.925}, "sites": [["Zn", "8a", 0.125, 0.125, 0.125], ["In", "16d", 0.5, 0.5, 0.5], ["O", "32e", 0.256, 0.256, 0.256]], "relaxed_in": "r²SCAN", "starting_structure": "a calculated one from the Materials Project"}, "ground_state": {"method": "r²SCAN", "program": "dft", "energy_above_hull_meV_per_atom": 33, "magnetic_order": "none"}, "notes_on_the_results": {"notes": ["Without the coupling, neither edge is a threefold level that lies clear of the other bands, so no split-off energy is given.", "The remaining notes are on the crystal's structure and ground state.", "Learned potentials relaxed some other structures of this formula and put them higher, and DFT didn't calculate them, so one may still be lower."]}, "run_times": {"this_property": ["r²SCAN+SOC single point with band energies (14 atoms, 4×4×4 k-mesh, with a search for the band edges over many further k-points): 51 s on 16 vCPUs (Intel Xeon)."]}}